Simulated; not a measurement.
{"material": "amorphous Hf₅₉Ti₄₁ oxide", "nominal_atomic_percent": {"Hf": 19.67, "O": 66.67, "Ti": 13.67}, "how_its_cells_were_made": "The learned potential PET-MAD-S 1.6 cooled 6 melts of about 102 atoms (starting temperature 4100 to 4400 K) at 89 to 97 K/ps, with its pressure corrected to DFT's, to 45% of their starting temperature, and then to 300 K in a few ps. VASP, in r²SCAN+rVV10 without spin, then relaxed each glass's atoms and volume at 0 K. Springs kept the hot anions from pairing. So fast a quench leaves more disorder than a real glass has, and the composition may really crystallise or unmix.", "cell": "Number 5 of 6. One cell's values scatter about the glass's.", "atoms_in_the_cell": {"Hf": 20, "O": 68, "Ti": 14}, "structure": {"method": "A learned potential's quench, last relaxed in r²SCAN+rVV10 by our DFT code.", "cubic_cell_side_angstrom": 10.624, "positions_angstrom": {"Hf": [[8.22, 1.58, 9.96], [1.19, 4.94, 6.8], [6.63, 2.46, 4.06], [5.7, 7.49, 6.69], [2.54, 7.46, 8.73], [7.5, 9.25, 0.7], [0.94, 10.33, 9.6], [10.23, 10.42, 1.99], [0.91, 0.78, 4.7], [4.2, 9.64, 0.77], [1.03, 2.73, 1.47], [6.69, 0.54, 6.59], [5.01, 2.61, 0.65], [4.98, 6.54, 1.18], [10.26, 4.41, 9.53], [9.32, 3.62, 4.59], [0.59, 8.69, 6.37], [8.4, 8.91, 8.21], [9.9, 1.75, 7.22], [8.2, 4.29, 1.59]], "O": [[0.94, 0.88, 0.67], [4.02, 3.11, 9.53], [7.51, 10.28, 9.61], [3.54, 2.77, 7.12], [4.6, 0.78, 10.36], [10.51, 5.25, 5.24], [5.99, 7.83, 3.09], [4.62, 0.35, 7.22], [8.38, 2.5, 3.09], [6.65, 1.82, 8.28], [6.11, 10.14, 1.92], [10.52, 9.17, 0.36], [8.77, 8.75, 2.32], [3.52, 6.47, 10.31], [8.57, 0.47, 1.05], [8.55, 0.15, 7.29], [7.49, 6.86, 7.56], [7.98, 6.85, 4.62], [0.31, 1.63, 2.98], [2.84, 4.86, 5.6], [4.28, 3.32, 4.26], [2.67, 9.15, 10.07], [10.56, 7.68, 4.38], [5.63, 8.35, 0.21], [0.24, 6.85, 1.82], [2.24, 6.69, 3.77], [3.07, 2.16, 1.91], [4.35, 7.36, 7.96], [1.95, 9.42, 4.95], [1.68, 4.31, 2.88], [4.62, 8.82, 5.32], [0.19, 2.57, 5.45], [3.87, 10.21, 2.93], [4.58, 5.74, 3.02], [8.44, 7.92, 10.05], [2.47, 9.24, 7.41], [6.58, 9.23, 7.24], [0.47, 0.26, 6.58], [2.91, 1.05, 4.96], [3.61, 7.96, 1.84], [9.95, 5.65, 7.8], [9.23, 8.24, 6.35], [10.56, 9.0, 8.37], [9.73, 3.04, 0.48], [7.36, 9.62, 4.69], [5.99, 2.84, 6.01], [5.61, 0.72, 4.66], [8.67, 3.25, 8.6], [4.44, 4.53, 0.82], [8.23, 2.04, 5.73], [6.99, 2.96, 0.39], [9.15, 5.52, 0.2], [1.46, 4.05, 10.56], [9.98, 10.17, 4.13], [1.38, 9.47, 2.45], [5.53, 1.97, 2.47], [6.86, 5.86, 1.61], [8.17, 4.52, 6.12], [0.74, 6.59, 9.74], [5.49, 5.92, 5.41], [10.04, 1.06, 9.15], [5.67, 4.55, 7.74], [1.43, 6.99, 6.96], [0.53, 3.38, 7.91], [7.07, 4.39, 3.6], [2.25, 1.03, 8.76], [2.61, 5.24, 8.3], [9.71, 4.73, 2.9]], "Ti": [[6.4, 6.12, 3.82], [10.14, 7.28, 0.19], [4.46, 3.97, 6.3], [3.15, 4.91, 3.76], [3.11, 4.68, 9.96], [0.42, 6.13, 3.43], [3.9, 1.55, 3.44], [8.85, 8.58, 4.17], [3.88, 1.5, 8.55], [3.46, 10.01, 6.1], [5.8, 9.58, 3.64], [2.56, 8.55, 3.26], [7.07, 3.52, 7.44], [8.82, 6.25, 6.48]]}}, "density": {"method": "The volume that VASP's r²SCAN+rVV10 gave after the learned potential's quench.", "known_error": "It was 4% from the measured density (root mean square) in 45 oxide glasses and dense films.", "g_per_cm3": 7.38}, "thermal_conductivity": {"method": "Calculated by the harmonic theory of Allen and Feldman, in r²SCAN+rVV10 without spin, by our plane-wave PAW DFT code. That relaxed the cell's atoms again at its volume, to 0.003 eV/Å, and found its force constants by perturbation theory, at 500 eV and Γ. They were interpolated to 4×4×4 wavevectors, with the long-ranged forces of the Born charges. A mode's diffusivity sums its couplings to the others by the heat flux, and we gave that sum's delta function a Gaussian's standard deviation of 1.2 meV, which is four spacings of the lower half of the modes. The modes have Bose–Einstein statistics, and the structure is frozen at every temperature. Anharmonicity, the long free paths of sound waves, any electrons' heat and a film's interfaces are left out.", "known_error": "It usually reads low, and it failed its check on films. For about 55 bulk oxide glasses at room temperature, it gave a median 0.8 of the measured value, and 0.65 to 1.1 for eight in ten. About a quarter of those were measured as diffusivities, which we multiplied by our own heat capacities. For 19 oxide and nitride films the median was 0.8 too, but that range was 0.5 to 1.6, and it predicted the changes between one laboratory's films no better than assuming none. In–Zn and In–Ga–Zn oxides read 0.45 to 0.75, and no oxide of Hf or Zr could be checked. Other temperatures are nearly unchecked, and the cold values can be much lower still, as Si₃N₄'s was at 100 K.", "at_300_k_w_per_m_k": 0.949, "along_x_y_and_z_at_300_k_w_per_m_k": [0.923, 0.998, 0.925], "by_temperature_w_per_m_k": {"100 K": 0.427, "150 K": 0.62, "200 K": 0.766, "250 K": 0.872, "300 K": 0.949, "400 K": 1.05, "500 K": 1.1, "600 K": 1.13}}, "dielectric_response": {"method": "Perturbation theory in r²SCAN+rVV10 by our DFT code, on a shifted 2×2×2 mesh, with the ions' part from the harmonic modes at Γ. One soft mode can dominate that part in a cell.", "known_error": "These weren't themselves checked against measurements. In 356 oxide cells both constants were a median 2% above those of a method in VASP, whose static constant erred by about 25% against measured oxides. That one was 1.6 to 1.8 times too high for five of nine films with much La or Zr, and only 0.4 to 0.6 of the four highest measured constants, those of Nb₂O₅, SrTa₂O₆, LaLuO₃ and a bismuth borate.", "electronic_dielectric_constant": 4.88, "static_dielectric_constant": 25.3, "mean_born_charges_e": {"Hf": 5.27, "O": -2.57, "Ti": 4.95}}, "run_times": ["r²SCAN+rVV10 relaxation, perturbation theory with a field and Allen–Feldman sums in our DFT code (102 atoms): 847 s on 16 vCPUs (AMD EPYC)."]}